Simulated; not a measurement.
{"formula": "LaYIn6", "space_group": "P-6m2", "property": "Bader charges", "method": {"name": "r²SCAN, with Bader's analysis of the density", "program": "our DFT code", "known_error": "In our tests on over 100 crystals, our DFT code's and VASP's mean charges of an element differed by 0.01 e in the median, and by about 0.3 e at most, in perchlorates, where our DFT code's match a calculation with all the electrons."}, "notes": ["A Bader charge is not an oxidation state: in a salt it's usually smaller, and in an alloy it also counts how the atoms share the space.", "Our own script averages the atoms' charges, and gives any maximum of the density on a bond between two like atoms of a non-metal or metalloid to those atoms.", "Electrons between the atoms, as in an electride, count as an atom's unless the density has a maximum there."], "caution": "The crystal's structure or ground state is in some doubt; see the notes after the results.", "structure": {"cell": {"a": 6.856, "c": 5.095}, "sites": [["La", "1a", 0, 0, 0], ["Y", "1d", "1/3", "2/3", 0.5], ["In", "3j", 0.5084, 0.4916, 0], ["In", "3k", 0.8187, 0.1813, 0.5]], "relaxed_in": "r²SCAN", "starting_structure": "a calculated one from the Alexandria database"}, "values": {"mean_charges_e": {"La": 1.27, "Y": 1.53, "In": -0.47}, "mean_basin_volumes_Å3": {"La": 24.1, "Y": 18.5, "In": 27.5}}, "ground_state": {"method": "r²SCAN", "program": "our DFT code", "energy_above_hull_meV_per_atom": 39, "magnetic_order": "none"}, "notes_on_the_results": {"notes": ["The remaining notes are on the crystal's structure and ground state.", "Another structure of this formula, one from the Materials Project in space group P4/mmm, lies 35 meV per atom below the crystal."]}, "run_times": {"this_property": ["Our DFT code, r²SCAN single point with Bader charges (8 atoms, 490 k-points): 34 s on 4 vCPUs (Intel Xeon)."]}}